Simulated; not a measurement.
{"material": "Mo(110) on MoN(10−10) (δ-MoN structure)", "family": "metal films on conducting carbides and nitrides", "design": {"metal": "Mo(110)", "substrate": "MoN(10-10)"}, "interface": "Mo(110) on MoN(10−10) (δ-MoN structure)", "metal_structure": "bcc", "model": "A clean film on a clean face, at 0 K. It is strained to a common cell with at least six of its atoms to a layer, and never to a smaller one or a multiple of that, even where the two lattices match, so it usually meets the face at many different sites. The work of adhesion is the work to part them, or twice the metal's surface energy if that is less. The contact angle follows from it by the Young–Dupré equation.", "method": "r²SCAN+rVV10 with PAW at 450 eV, in the DFT code. The learned potential PET-MAD searched for the face's reconstruction and the film's placing, and DFT relaxed the lowest that it found, with the ceramic's lower half held and the film's outer layers rigid. There is no dipole correction. Each material's crystal and surface energy, and an insulator's band edges, were calculated once beforehand, and aren't among this design's timed runs.", "check_against_measurements": {"summary": "The work of adhesion was compared with published wetting, mostly read at second hand (Samsonov 1980, Xiao 1996, Nicholas 1998, Frage 2002, and others). Nearly all is of liquid drops, whose works were divided by 0.78, the median ratio of the liquids' measured tensions to the calculated surface energies. Only six pairs on these crystals were scored, too few for a verdict. Changes between Ag, Cu, Co and Ni on TiN were 0.89 J/m² off, against 1.68 for predicting none. The one change of substrate was 2.7 J/m² off, against a single doubtful angle for Co on ZrN, so the least change is supported only for a change of metal. On TiN and TiC, Ag, Cu, Co and Sn came out 0.5 to 1.2 J/m² too high. Pairs that reacted in the laboratory or were disputed were left out, though some are allowed here, such as Co on TiC. The angle was not scored, and the height is unchecked. Those six are all on the rock salt structure. Two that were found later, Cu on Mo₂C and Ag on Ti₂SnC, were missed by 0.1 and 0.2 J/m². The second was calculated to wet fully, so its value is just twice silver's surface energy. The other structures are unchecked, as are films of Sb, Bi and compounds.", "properties": {"work of adhesion": {"bar": "missed, with an error in a change of 1.30 J/m² where at most 0.45 was allowed, on 4 independent changes where 8 were needed", "least_change_taken_as_resolved": "1.5 J/m²"}}}, "work_of_adhesion_J_per_m2": 4.04, "work_to_part_J_per_m2": 4.04, "work_to_part_before_sides_relax_J_per_m2": 4.65, "work_to_part_by_PET_MAD_J_per_m2": 3.24, "given_back_as_sides_relax_J_per_m2": {"film": 0.21, "ceramic": 0.4}, "contact_angle_degrees": 79, "metal_surface_energy_J_per_m2": 3.37, "ceramic_surface_energy_mean_of_both_faces_J_per_m2": 2.47, "first_layer_above_highest_ceramic_atom_angstrom": 1.62, "first_layer_to_nearest_ceramic_atom": {"Mo–N": {"least_angstrom": 1.97, "mean_angstrom": 2.16, "film_atoms": 9, "film_atoms_near_the_least": 9, "near_means_within_angstrom": 0.35}, "Mo–Mo": {"least_angstrom": 2.69, "mean_angstrom": 2.84, "film_atoms": 9, "film_atoms_near_the_least": 8, "near_means_within_angstrom": 0.35}}, "in_the_top_angstrom_of_a_cell_of_the_bare_face": "3 N and 4 Mo", "area_angstrom2": 64.4, "film_principal_strains": [0.0437, -0.0182], "angle_as_laid_between_film_shortest_in_plane_bond_and_face_shortest_repeat_degrees": 45.5, "k_mesh": [3, 3, 1], "crystals": ["MoN is indexed in P63mc, with a = 5.723 Å, c = 5.630 Å, as DFT relaxed it. It started from the Crystallography Open Database's entry 1532798, which PET-MAD relaxed first."], "structure_relaxed_by_PET_MAD": {"cell_angstrom": [[-5.723, 5.63, 0.0], [-5.723, -5.63, 0.0], [0.0, 0.0, 28.239]], "elements": ["N", "N", "N", "N", "Mo", "Mo", "Mo", "Mo", "Mo", "Mo", "Mo", "Mo", "N", "N", "N", "N", "N", "N", "N", "N", "Mo", "Mo", "Mo", "Mo", "Mo", "Mo", "Mo", "Mo", "N", "N", "N", "N", "N", "N", "N", "N", "Mo", "Mo", "Mo", "Mo", "Mo", "Mo", "Mo", "Mo", "N", "N", "N", "N", "N", "N", "N", "N", "Mo", "Mo", "Mo", "Mo", "Mo", "Mo", "Mo", "Mo", "N", "N", "N", "N", "Mo", "Mo", "Mo", "Mo", "Mo", "Mo", "Mo", "Mo", "Mo", "Mo", "Mo", "Mo", "Mo", "Mo", "Mo", "Mo", "Mo", "Mo", "Mo", "Mo", "Mo", "Mo", "Mo", "Mo", "Mo", "Mo", "Mo", "Mo", "Mo", "Mo", "Mo", "Mo", "Mo", "Mo", "Mo", "Mo"], "positions_angstrom": [[-4.288, 4.186, 5.59], [-4.288, -1.444, 5.59], [-7.148, -1.434, 5.5], [-7.148, 4.196, 5.5], [-8.536, -2.805, 6.243], [-8.536, 2.825, 6.243], [-5.752, -0.058, 6.238], [-5.752, 5.572, 6.238], [-5.762, -2.807, 6.262], [-5.762, 2.823, 6.262], [-2.816, -0.052, 6.24], [-8.539, -0.052, 6.24], [-1.422, 1.383, 5.604], [-7.145, 1.383, 5.604], [-4.288, 1.391, 6.772], [-10.011, 1.391, 6.772], [-5.728, -1.382, 7.83], [-5.728, 4.248, 7.83], [-8.572, -1.468, 7.829], [-2.849, -1.468, 7.829], [-4.236, 0.009, 8.526], [-9.959, 0.009, 8.526], [-1.493, 0.021, 8.553], [-7.216, 0.021, 8.553], [-4.334, 2.782, 8.55], [-4.334, -2.847, 8.55], [-7.099, -2.838, 8.59], [-7.099, 2.792, 8.59], [-5.723, -4.354, 9.42], [-5.723, 1.276, 9.42], [-2.862, 1.454, 9.421], [-8.585, 1.454, 9.421], [-7.146, -1.457, 10.275], [-1.43, -1.463, 10.272], [-10.013, -1.346, 10.262], [-4.301, -1.36, 10.248], [-5.626, -2.841, 11.056], [-5.629, 2.816, 11.102], [-8.48, 0.007, 11.166], [-2.779, -0.006, 11.142], [-8.675, -2.793, 11.183], [-2.961, -2.816, 11.16], [-5.812, -0.038, 11.132], [-5.808, 5.567, 11.142], [-4.306, 1.357, 11.928], [-4.283, -4.3, 11.926], [-7.154, -4.163, 11.879], [-7.139, 1.482, 11.954], [-8.578, -1.376, 12.759], [-2.864, -1.421, 12.721], [-5.764, -1.382, 14.062], [-5.775, 4.261, 14.35], [-1.424, 0.016, 13.476], [-7.155, 0.051, 13.535], [-4.285, -0.058, 13.483], [-10.023, -0.023, 13.63], [-7.148, -2.787, 13.476], [-7.142, 2.902, 13.571], [-4.307, 2.843, 13.53], [-4.346, -2.817, 13.489], [-2.876, 1.428, 14.287], [-8.559, 1.493, 14.431], [-5.736, -4.234, 14.165], [-5.664, 1.396, 14.374], [-13.006, -0.797, 16.124], [-10.487, -1.747, 16.17], [-13.761, 2.527, 16.127], [-14.883, -2.538, 16.106], [-12.446, -3.849, 16.116], [-15.638, 0.777, 16.048], [-11.195, 1.296, 16.121], [-14.363, -5.584, 16.125], [-17.55, -1.314, 16.059], [-13.395, 0.933, 18.262], [-10.84, -0.298, 18.33], [-8.286, -1.56, 18.342], [-15.311, -0.903, 18.243], [-12.732, -2.191, 18.314], [-10.224, -3.426, 18.31], [-17.205, -2.794, 18.294], [-14.667, -4.046, 18.315], [-12.11, -5.322, 18.299], [-13.069, -0.617, 20.516], [-10.525, -1.868, 20.516], [-13.705, 2.51, 20.516], [-14.977, -2.494, 20.516], [-12.433, -3.745, 20.516], [-15.613, 0.634, 20.516], [-11.161, 1.259, 20.516], [-14.341, -5.622, 20.516], [-17.52, -1.243, 20.516], [-13.387, 0.946, 22.738], [-10.843, -0.305, 22.738], [-8.299, -1.556, 22.738], [-15.295, -0.93, 22.738], [-12.751, -2.181, 22.738], [-10.207, -3.432, 22.738], [-17.202, -2.807, 22.738], [-14.659, -4.058, 22.738], [-12.115, -5.309, 22.738]]}, "structure_relaxed_by_DFT": {"cell_angstrom": [[-5.723, 5.63, 0.0], [-5.723, -5.63, 0.0], [0.0, 0.0, 28.239]], "elements": ["N", "N", "N", "N", "Mo", "Mo", "Mo", "Mo", "Mo", "Mo", "Mo", "Mo", "N", "N", "N", "N", "N", "N", "N", "N", "Mo", "Mo", "Mo", "Mo", "Mo", "Mo", "Mo", "Mo", "N", "N", "N", "N", "N", "N", "N", "N", "Mo", "Mo", "Mo", "Mo", "Mo", "Mo", "Mo", "Mo", "N", "N", "N", "N", "N", "N", "N", "N", "Mo", "Mo", "Mo", "Mo", "Mo", "Mo", "Mo", "Mo", "N", "N", "N", "N", "Mo", "Mo", "Mo", "Mo", "Mo", "Mo", "Mo", "Mo", "Mo", "Mo", "Mo", "Mo", "Mo", "Mo", "Mo", "Mo", "Mo", "Mo", "Mo", "Mo", "Mo", "Mo", "Mo", "Mo", "Mo", "Mo", "Mo", "Mo", "Mo", "Mo", "Mo", "Mo", "Mo", "Mo", "Mo", "Mo"], "positions_angstrom": [[-4.288, 4.186, 5.59], [-4.288, -1.444, 5.59], [-7.148, -1.434, 5.5], [-7.148, 4.196, 5.5], [-8.536, -2.805, 6.243], [-8.536, 2.825, 6.243], [-5.752, -0.058, 6.238], [-5.752, 5.572, 6.238], [-5.762, -2.807, 6.262], [-5.762, 2.823, 6.262], [-2.816, -0.052, 6.24], [-8.539, -0.052, 6.24], [-1.422, 1.383, 5.604], [-7.145, 1.383, 5.604], [-4.288, 1.391, 6.772], [-10.011, 1.391, 6.772], [-5.728, -1.382, 7.83], [-5.728, 4.248, 7.83], [-8.572, -1.468, 7.829], [-2.849, -1.468, 7.829], [-4.236, 0.009, 8.526], [-9.959, 0.009, 8.526], [-1.493, 0.021, 8.553], [-7.216, 0.021, 8.553], [-4.334, 2.782, 8.55], [-4.334, -2.847, 8.55], [-7.099, -2.838, 8.59], [-7.099, 2.792, 8.59], [-5.723, -4.354, 9.42], [-5.723, 1.276, 9.42], [-2.862, 1.454, 9.421], [-8.585, 1.454, 9.421], [-7.146, -1.45, 10.268], [-1.429, -1.439, 10.264], [-10.018, -1.362, 10.239], [-4.304, -1.365, 10.23], [-5.633, -2.84, 11.015], [-5.653, 2.814, 11.083], [-8.492, 0.007, 11.105], [-2.798, 0.001, 11.101], [-8.66, -2.804, 11.122], [-2.934, -2.823, 11.104], [-5.819, -0.024, 11.105], [-5.81, 5.579, 11.121], [-4.303, 1.362, 11.872], [-4.269, -4.291, 11.9], [-7.158, -4.168, 11.843], [-7.156, 1.47, 11.916], [-8.601, -1.361, 12.729], [-2.872, -1.408, 12.693], [-5.767, -1.37, 14.013], [-5.82, 4.266, 14.322], [-1.423, 0.024, 13.46], [-7.167, 0.048, 13.487], [-4.294, -0.04, 13.424], [-10.038, 0.001, 13.615], [-7.152, -2.78, 13.39], [-7.167, 2.883, 13.533], [-4.332, 2.871, 13.447], [-4.356, -2.804, 13.427], [-2.883, 1.466, 14.234], [-8.578, 1.5, 14.429], [-5.75, -4.208, 14.137], [-5.663, 1.41, 14.306], [-13.002, -0.846, 16.039], [-10.471, -1.765, 16.098], [-13.772, 2.514, 16.049], [-14.863, -2.581, 16.029], [-12.411, -3.868, 16.065], [-15.636, 0.737, 15.997], [-11.221, 1.253, 16.085], [-14.336, -5.636, 16.059], [-17.54, -1.37, 15.986], [-13.383, 0.91, 18.208], [-10.838, -0.339, 18.279], [-8.282, -1.585, 18.279], [-15.286, -0.955, 18.192], [-12.727, -2.234, 18.263], [-10.213, -3.476, 18.246], [-17.192, -2.838, 18.253], [-14.657, -4.092, 18.245], [-12.096, -5.36, 18.243], [-13.059, -0.652, 20.444], [-10.516, -1.903, 20.444], [-13.695, 2.476, 20.444], [-14.967, -2.529, 20.444], [-12.424, -3.78, 20.444], [-15.603, 0.599, 20.444], [-11.152, 1.225, 20.444], [-14.331, -5.656, 20.444], [-17.511, -1.278, 20.444], [-13.377, 0.912, 22.667], [-10.834, -0.339, 22.667], [-8.29, -1.59, 22.667], [-15.285, -0.965, 22.667], [-12.741, -2.216, 22.667], [-10.198, -3.467, 22.667], [-17.193, -2.841, 22.667], [-14.649, -4.093, 22.667], [-12.106, -5.344, 22.667]]}, "notes_on_the_results": {"warnings": ["The ceramic's top, from which the height is taken, is at its highest N, and 0.25 Å above the bare face's. Of the atoms in its outer 1 Å, 4 of 6 N have risen by 0.13 to 0.35 Å and 2 of 8 Mo have risen by 0.12 to 0.18 Å. The rest have kept their heights within 0.1 Å."]}, "run_times": ["search of a film's placings with PET-MAD (100 atoms): 58 s on 16 vCPUs (AMD EPYC).", "r²SCAN+rVV10 relaxation of a slab, 5 runs (36 to 100 atoms): 24 to 450 s each on 16 vCPUs (AMD EPYC, Intel Xeon)."]}